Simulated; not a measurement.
{"formula": "NpI3Br", "space_group": "Cmcm", "property": "altermagnetism and spin splitting", "method": {"name": "r²SCAN+rVV10", "program": "dft", "known_error": "Its classing of a given order agreed with a second analysis for all 137 antiferromagnets in our tests, so it is as sure as the calculated order and structure."}, "notes": ["These values belong to the calculated collinear order, which may well not be the real one, and another order would have others.", "The values leave out spin–orbit coupling.", "The remaining notes are on the crystal's structure and ground state.", "A partly filled 5f shell has several states in r²SCAN, and a calculation can end in one that is up to 0.1 eV per atom above the lowest, with another gap and another ranking of the magnetic orders.", "The moments on neptunium are the spins alone, without the orbital moment, which opposes the spin and is usually as large or larger. The real moments on neptunium, and their order, may be quite different, or they may vanish.", "r²SCAN puts the filled 5f levels of neptunium too high and the empty ones too low, so the real gap may be much wider than r²SCAN's, as it was by 1.5 to 2 eV in our tests of three dioxides.", "The ground state leaves out spin–orbit coupling, which may narrow its gap.", "r²SCAN+rVV10 can choose the wrong magnetic order, or give one to a crystal that really has none."], "caution": "The crystal's structure or ground state is in some doubt; see the notes after the results.", "values": {"is_altermagnet": false, "largest_spin_moment_within_a_sphere_μB": 3.01}, "structure": {"cell": {"a": 4.418, "b": 17.664, "c": 10.995}, "sites": [["Np", "4c", 0, 0.1182, 0.25], ["I", "4c", 0, 0.9541, 0.25], ["I", "8f", 0, 0.3822, 0.5561], ["Br", "4c", 0, 0.2681, 0.25]], "relaxed_in": "r²SCAN+rVV10", "starting_structure": "a calculated one from the Alexandria database"}, "ground_state": {"method": "r²SCAN+rVV10", "program": "dft", "energy_above_hull_meV_per_atom": 94, "magnetic_order": "antiferromagnetic", "kind_of_order_is_decided_in_this_method": false}, "notes_on_the_results": {"notes": ["In the calculated order, spins are opposed in all of the Np–Np pairs at 4.42 Å. The real crystal's pattern can be another.", "It isn't an altermagnet, since a translation takes one spin's atoms to the other's, which makes the two spins' bands the same at every k-point. None of the orders that were searched is one.", "The remaining notes are on the crystal's structure and ground state.", "The magnetic order is undecided, since the states that were compared may fill their orbitals differently.", "An earlier run with moments ended about 13 meV per atom below the ground state that is given, in a state of the electrons that the final runs didn't find again. So the crystal's energy is probably too high by about that, and the differences between its magnetic orders are in doubt.", "In its magnetic order, a distortion strains the crystal by up to 0.9% and shifts atoms by up to 0.02 Å, which is averaged out in the structure that is given."]}}